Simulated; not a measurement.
{"formula": "Ta2NbMoB4", "space_group": "Amm2", "property": "surface energy and work function", "of": {"face": "(0 0 1)", "terminations": ["2 Ta, with 2 B at 0.75 Å beneath it as cut", "NbMo, with 2 B at 0.73 Å beneath it as cut"]}, "method": {"name": "r²SCAN on a slab", "program": "dft", "known_error": "In our r²SCAN tests, work functions were 0.2 eV too low on average and up to 0.7 (37 faces of 16 crystals), and five elements' mean surface energies within 21% of measurement; compounds' are untested."}, "notes": ["The surface stress is rough: in our test on one face of a metal, it went from 0.8 to 1.9 N/m with the mesh and the thickness.", "The slab's two sides differ, so its energy and stress are their means, and any pair of numbers is in the order of the terminations.", "The slab is bare and stoichiometric. A learned potential (PET-OMat) chose its cut and starting positions, from which r²SCAN relaxed it, with its middle held. A reconstruction may have been missed, and no other thickness was tried.", "The values leave out spin–orbit coupling."], "structure": {"cell": {"a": 6.283, "b": 3.256, "c": 8.627}, "sites": [["Ta", "4c", 0.2527, 0, 0], ["Nb", "2a", 0, 0, 0.2914], ["Mo", "2b", 0.5, 0, 0.2908], ["B", "2a", 0, 0, 0.5858], ["B", "2b", 0.5, 0, 0.5875], ["B", "4c", 0.2518, 0, 0.7061]], "relaxed_in": "r²SCAN", "starting_structure": "a calculated one, made by putting other elements into a structure from the Materials Project or the Crystallography Open Database and relaxing it with the learned potential PET-OMat", "slab": {"atoms": 24, "thickness_A": 12.9, "surface_cell": {"a": 3.26, "b": 6.28, "gamma": 90.0}}}, "values": {"mean_surface_energy_J_per_m2": 3.66, "work_function_eV": [4.2, 3.79], "mean_tensile_surface_stress_averaged_over_directions_N_per_m": 4.9, "outer_atoms_move_out_from_slab_middle_A": [{"Ta": -0.03}, {"Mo": -0.16, "Nb": 0.04}]}, "ground_state": {"method": "r²SCAN", "program": "dft", "energy_above_hull_meV_per_atom": 2, "magnetic_order": "none"}, "notes_on_the_results": {"notes": ["The cut breaks 19.6 Ta–Mo (2.88 Å), 19.6 Ta–Nb (2.90 Å), 9.8 Ta–B (2.54 Å), 4.9 Mo–B (2.56 Å) and 4.9 Nb–B (2.54 Å) bonds per nm², for the two new faces together."]}, "run_times": {"this_property": ["The learned potential PET-OMat, first guess at the structure, which DFT may not use (8 atoms): 8 s on 4 vCPUs (AMD EPYC).", "The learned potential PET-OMat, screening and relaxations of candidate slabs, 4 runs (at most 112 atoms): from 33 s (1 face) to 2.8 min (13 faces) on 16 vCPUs, summing to 4.8 min.", "r²SCAN relaxation in a fixed cell, 4 runs (cell with vacuum): from 28 s (16 atoms, 144 k-points, 5 steps) to 47 s (24 atoms, 60 k-points, 5 steps) on 16 vCPUs, summing to 2.3 min.", "r²SCAN single point, 7 runs: from 13 s (8 atoms, 3,179 k-points) to 53 s (24 atoms, 119 k-points, cell with vacuum) on 16 vCPUs, summing to 3.5 min.", "Together these used 2.8 vCPU-hours.", "These runs were for 4 cuts of its faces together."]}}